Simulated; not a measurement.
{"formula": "AlSiSe3", "space_group": "P-31m", "property": "large polarons", "method": {"name": "r²SCAN+rVV10, by Fröhlich's model and Feynman's solution of it, from the band masses, the Born charges and the vibrations at Γ, with the response to a field in r²SCAN", "program": "dft", "known_error": "In our tests on six simple semiconductors and halides, the electrons' coupling lay within 20% of the value that follows from measurements in five (listed by Devreese, arXiv:cond-mat/0004497) and was half of it in CuCl (whose measured phonon we took from memory), and holes, edges of d or f bands and compounds of Pb, Bi or Po weren't tested."}, "notes": ["Spin–orbit coupling is left out. Where an edge is made of the levels of Se, other than s levels, it can change that carrier's mass severalfold, and the other values change with the mass.", "Masses are in electron masses, at the polar phonons' energy from each band edge, and α is the Fröhlich coupling. The model leaves out short-range forces, which can trap a carrier whatever its α.", "Here k is in the reciprocal vectors of the cell that is given.", "The remaining notes are on the crystal's structure and ground state.", "The gap in r²SCAN+rVV10 is typically 20 to 30% too narrow, by our tests."], "structure": {"cell": {"a": 6.278, "c": 6.681}, "sites": [["Al", "2c", "1/3", "2/3", 0], ["Si", "2e", 0, 0, 0.1672], ["Se", "6k", 0.3541, 0, 0.2447]], "relaxed_in": "r²SCAN+rVV10", "starting_structure": "a calculated one, made by putting other elements into a structure from the Materials Project or the Crystallography Open Database and relaxing it with the learned potential PET-OMat"}, "values": {"electron_frohlich_coupling": 0.403, "electron_polaron_binding_meV": 15, "electron_polaron_mass_m_e": 0.19, "hole_frohlich_coupling": 1.07, "hole_polaron_binding_meV": 41, "hole_polaron_mass_m_e": 1.3, "mean_longitudinal_polar_phonon_meV": 38}, "ground_state": {"method": "r²SCAN+rVV10", "program": "dft", "energy_above_hull_meV_per_atom": 1, "magnetic_order": "none"}, "notes_on_the_results": {"notes": ["ε∞ is 6.91 and ε₀ is 10.9, and 1/ε∞ − 1/ε₀, as a mean over directions, is 0.0498. The longitudinal polar modes that screen most lie between 32 and 55 meV.", "Electrons, at Γ: the conductivity mass is 0.18, and α uses ⟨√m⟩² = 0.18. Summed over the polar modes, α is 0.40, and with a mean phonon of 38 meV the length √(ħ/2mω) is 23.4 Å. The polaron is bound by 15.4 meV, and its mass is 0.19.", "Holes, at a point near k = (0.31, 0.17, 0.12): the conductivity mass is 1.0, and α uses ⟨√m⟩² = 1.2. Summed over the polar modes, α is 1.07, and with a mean phonon of 38 meV the length √(ħ/2mω) is 9.0 Å. The polaron is bound by 41.4 meV, and its mass is 1.3. With the band's anisotropy, the coupling is taken to add to the polaron's mass as α = 1.34 would in a round band. By direction and band, the masses run from about 0.59 to 5.8 or more, so one mass stands for them only roughly."]}, "run_times": {"this_property": ["r²SCAN+rVV10 finite-difference Γ-point phonons with their ground state (10 atoms, 81 k-points): 3.9 min on 4 vCPUs (Intel Xeon Platinum 8375C).", "r²SCAN DFPT permittivity and Born charges with their ground state (10 atoms, 81 k-points, 375-point k-mesh for the density and further k-points of its own for the field's response): 67 s on 4 vCPUs (AMD EPYC 9R45).", "r²SCAN+rVV10 single point with band energies, 2 runs (10 atoms, 4×4×4 k-mesh): 8 s (bands at 1 k-point) and 21 s (bands at 56 k-points) on 4 vCPUs (Intel Xeon).", "r²SCAN+rVV10 single point with band energies (10 atoms, 4×4×4 k-mesh, bands at 393 k-points): 16 s on 16 vCPUs (Intel Xeon).", "Together these used 26 vCPU-minutes."]}}